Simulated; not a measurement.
{"formula": "ZnNiCr4S8", "space_group": "F-43m", "property": "vacancy", "of": {"defect": "Cr vacancy", "charge": 0}, "method": {"name": "r²SCAN supercell, relaxed in a fixed cell", "program": "dft", "known_error": "In 25 pure metals the vacancy's energy was 0.3 eV from the measured one on average and up to 1.1 eV off, and five vacancies other than O's in compounds with a gap were 0.2 to 1.1 eV too low; no alloy or metallic compound was checked, and of magnetic compounds only two oxides, whose O vacancies were 0.3 and 0.9 eV too high."}, "notes": ["It is in a ferrimagnetic supercell of 84 atoms that repeats every 12.1 Å.", "In the compound the chemical potential of Cr is at most its element's, and wherever it is lower, the vacancy costs less by as much.", "This functional tends to spread holes that may really be localised, with a distortion and a deep level, and no starting structure was made to localise a single one.", "Only the neutral defect was calculated, though in a crystal with a gap a charged one may cost less.", "The remaining notes are on the crystal's structure and ground state.", "r²SCAN's large moments can open a gap in a chalcogenide or pnictide of Fe, Co or Ni that is really a metal, as FeSe is, though a real gap may also be over twice as wide.", "r²SCAN can choose the wrong magnetic order, or give one to a crystal that really has none."], "caution": "The crystal's structure or ground state is in some doubt; see the notes after the results.", "structure": {"cell": {"a": 9.935}, "sites": [["Zn", "4a", 0, 0, 0], ["Ni", "4c", 0.25, 0.25, 0.25], ["Cr", "16e", 0.6243, 0.6243, 0.6243], ["S", "16e", 0.3824, 0.3824, 0.3824], ["S", "16e", 0.8654, 0.8654, 0.8654]], "relaxed_in": "r²SCAN", "starting_structure": "a calculated one, made by putting other elements into a structure from the Materials Project or the Crystallography Open Database and relaxing it with the learned potential PET-OMat"}, "values": {"formation_energy_with_its_atom_put_in_its_element_eV": 4.9, "the_same_with_no_atom_moved_eV": 5.41, "element_as": "antiferromagnetic bcc Cr (space group Im-3m)", "change_of_net_moment_muB": -6.0}, "ground_state": {"method": "r²SCAN", "program": "dft", "energy_above_hull_meV_per_atom": 3, "magnetic_order": "ferrimagnetic"}, "notes_on_the_results": {"notes": ["A magnetic order or a slight distortion makes its Cr atoms unlike, and this is the cheapest that was calculated.", "Relaxing moves the nearest atoms: 6 S by 0.11 Å outwards on average.", "The crystal's gap in r²SCAN is 0.33 eV, and the vacancy leaves 3.0 holes in the valence band or near it. Electrons or holes crowd the band of so small a cell, and an estimate of that, 0.08 eV, has been taken off the energy.", "The vacancy is set against the supercell relaxed without it, which lies 0.04 eV under the undistorted crystal. A learned potential (PET-OMat) gave DFT its first guesses, and found no other low minimum by pushing the atoms around this vacancy. 13 further starting structures for DFT had a new bond between two of the vacancy's anions, or one anion moved into the empty site. Those gave no clearly lower form. Also relaxed: another Cr from its first guess, 0.03 eV higher (its largest move is S's 0.14 Å); another Cr from a starting structure with bonded anions, 0.03 eV higher (its largest move is S's 0.15 Å); another Cr from a starting structure with bonded anions, 0.82 eV higher (its largest move is S's 0.81 Å and its shortest new contact is S–S at 2.16 Å); Cr from a starting structure with bonded anions, 0.97 eV higher; another Cr from a starting structure with bonded anions, 0.97 eV higher; Cr from a starting structure with bonded anions, 1.08 eV higher; another Cr from a starting structure with an anion in the empty site, 1.29 eV higher; Cr from a starting structure with an anion in the empty site, 1.30 eV higher; Cr from a starting structure with an anion in the empty site, 1.40 eV higher; Cr from a starting structure with an anion in the empty site, 1.57 eV higher; another Cr from a starting structure with an anion in the empty site, 1.57 eV higher; Cr from a starting structure with an anion in the empty site, 1.59 eV higher.", "The remaining notes are on the crystal's structure and ground state.", "A distortion to a lower symmetry strains the crystal by up to 1.3% and shifts atoms by up to 0.05 Å, which is averaged out in the structure that is given."]}, "run_times": {"this_property": ["The learned potential PET-OMat, relaxations of a supercell with a vacancy (83 atoms, 2 defect positions): 45 s on 16 vCPUs (Intel Xeon).", "r²SCAN relaxation in a fixed cell, 16 runs (8 k-points, spin-polarised): from 2.5 min (83 atoms, 5 steps) to 17 min (83 atoms, 15 steps) on 16 vCPUs, summing to 2.3 h.", "r²SCAN single point, 22 runs (spin-polarised): from 34 s (28 atoms, 81 k-points) to 9.0 min (84 atoms, 3×3×3 k-mesh) on 16 vCPUs, summing to 58 min.", "r²SCAN single point (28 atoms, 24 k-points, spin-polarised): 48 s on 4 vCPUs (Intel Xeon).", "Together these used 52 vCPU-hours.", "Its runs, timed or not, include those on the perfect crystal, but not any shared ones behind its element's energy."]}}